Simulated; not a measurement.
{"series": "XPS shifts: pairs of H in oxygen vacancies in amorphous InGaZnO₄ of low density (5.24 g/cm³)", "what_changes": "the site", "about": "These values are gathered from the members' own records, and the series may have further members that aren't given here. A pair of members is compared in the methods that have both. The methods disagree on it if two put it in opposite orders, each by more than any stated margin, and it's otherwise too close to tell if one is within that margin. Signs are counted likewise. A percentage is null where the mean size is within the margin. Agreement between methods doesn't show that they're right.", "quantities": [{"quantity": "the change from the perfect film in the mean initial-state shift of the O within 4 Å of the defect at charge 0, in eV", "methods_and_checks": ["Plane-wave PAW DFT in VASP 6.6.1, with the potentials In_d, Ga_d_GW, Zn, O and H, at 450 eV, in a periodic amorphous cell of about 72 metal atoms, made self-consistent at the one k-point (¼, ¼, ¼). Each run begins with a rough one in PBEsol, which in a charged cell gives a BRMIX warning, as it starts from neutral atoms. Every run is a single point at a structure that r²SCAN relaxed in our DFT code, in a cell that a learned potential had quenched. A defect's structure is a minimum from a search about one site. It needn't be the lowest there, nor its charge the stable one. The cell has one defect for about 100 O, and a uniform background cancels any charge. Its O are matched to the perfect film's by the least movement, which also names any vacant site, and a distance from the defect is from the nearest of that site and its H. r²SCAN and LAK are meta-GGAs, and HSE06 is a screened hybrid. A shift is a core electron's binding energy, as XPS sees it, less its element's mean in the perfect cell. An initial-state shift has no hole, and is that of the depth of r²SCAN's 1s level, for the metals too. A shift with the hole comes from the cost in total energy of taking an electron from one atom's O 1s, In 3d, Ga 2p or Zn 2p shell and out of the cell, while the valence electrons relax, without spin, and the atoms and the other core electrons are held. That cost less the 1s level's depth is set against its mean over eight O, or two atoms of that metal, drawn at random from the perfect cell, and the difference is added to the initial-state shift. A defect's cell is aligned with the perfect one on the levels of the half of the atoms that lie furthest from the defect. The atoms described are any hydroxyl's O, the nearest metal to any H on metal and, where electrons are trapped, the nearby metal or pair of metals whose spheres gain most s electrons in r²SCAN. Beside an H, those must also match the metals that hold the electrons in our DFT code. If that leaves no O or no metal, the most changed one is added, which is that within 4 Å whose 1s level the defect moves most, up or down. In, Ga and Zn count as bonded to O within 2.65, 2.35 and 2.5 Å, and to H within 2.45, 2.2 and 2.25, and H to O within 1.3. An initial-state shift can have the wrong sign beside a defect: in our first 450 or so defects, r²SCAN's hole added 0.4 to 1.0 eV at a hydroxyl, and took 0.3 to 1.0 eV from a metal with trapped electrons, 0.2 ± 0.1 from a hydride's metal and 0.1 ± 0.2 from an O beside a vacancy. Beside a charged defect that was alone, with no free carriers, the shifts would be roughly 0.2 eV higher for each positive charge and lower for each negative one, which can be 100% of them, and that isn't added. The few drawn atoms leave the zero of the shifts with a hole unsure by about 0.04 eV, or 8% of a shift of 0.5 eV. In five defects' cells, a cutoff of 600 eV or four k-points moved r²SCAN's shifts by at most 0.01 eV, or 2% of their mean size. Between gases, such shifts were within about 5% of those of PySCF with all electrons, though each metal had only two or three gases. No larger cell was tried, and no second code has repeated a film. Against hydroxyls' measured O 1s shifts in eight crystalline hydroxides and oxyhydroxides, r²SCAN's were 14% (0.16 eV) off on average, mostly too small, which passes our bar of 25%. LAK's and HSE06's were 12% off. In amorphous InGaZnO₄, ZnGa₂O₄ and ZnAl₂O₄, seven separations of O 1s from a metal's line, less the same in that metal's own oxide, were 92% (0.23 eV) off in r²SCAN, which misses that bar, though the sources themselves scatter by 0.1 to 0.3 eV. The shifts of metal–metal bonds in GaSe and InSe had the right sign and were 33% too small, but are too few for a test. No shift at a vacancy or a hydride was checked."], "members": [{"member": "cell 1, site 110", "r²SCAN": -0.01}, {"note": "Its form leaves a lasting rearrangement of the film."}, {"member": "cell 2, site 117", "r²SCAN": 0.04}, {"member": "cell 3, site 140", "note": "Its form leaves a lasting rearrangement of the film.", "r²SCAN": 0.08}, {"member": "cell 4, site 124", "note": "Its form leaves a lasting rearrangement of the film.", "r²SCAN": 0.0}, {"member": "cell 5, site 151", "r²SCAN": 0.01}, {"member": "cell 6, site 159", "r²SCAN": 0.11}, {"member": "cell 7, site 142", "note": "Its form leaves a lasting rearrangement of the film.", "r²SCAN": -0.2}, {"member": "cell 8, site 75", "r²SCAN": 0.06}]}, {"quantity": "the change from the perfect film in the number of the cell's O with an initial-state shift of over +0.8 eV at charge 0", "methods_and_checks": ["Plane-wave PAW DFT in VASP 6.6.1, with the potentials In_d, Ga_d_GW, Zn, O and H, at 450 eV, in a periodic amorphous cell of about 72 metal atoms, made self-consistent at the one k-point (¼, ¼, ¼). Each run begins with a rough one in PBEsol, which in a charged cell gives a BRMIX warning, as it starts from neutral atoms. Every run is a single point at a structure that r²SCAN relaxed in our DFT code, in a cell that a learned potential had quenched. A defect's structure is a minimum from a search about one site. It needn't be the lowest there, nor its charge the stable one. The cell has one defect for about 100 O, and a uniform background cancels any charge. Its O are matched to the perfect film's by the least movement, which also names any vacant site, and a distance from the defect is from the nearest of that site and its H. r²SCAN and LAK are meta-GGAs, and HSE06 is a screened hybrid. A shift is a core electron's binding energy, as XPS sees it, less its element's mean in the perfect cell. An initial-state shift has no hole, and is that of the depth of r²SCAN's 1s level, for the metals too. A shift with the hole comes from the cost in total energy of taking an electron from one atom's O 1s, In 3d, Ga 2p or Zn 2p shell and out of the cell, while the valence electrons relax, without spin, and the atoms and the other core electrons are held. That cost less the 1s level's depth is set against its mean over eight O, or two atoms of that metal, drawn at random from the perfect cell, and the difference is added to the initial-state shift. A defect's cell is aligned with the perfect one on the levels of the half of the atoms that lie furthest from the defect. The atoms described are any hydroxyl's O, the nearest metal to any H on metal and, where electrons are trapped, the nearby metal or pair of metals whose spheres gain most s electrons in r²SCAN. Beside an H, those must also match the metals that hold the electrons in our DFT code. If that leaves no O or no metal, the most changed one is added, which is that within 4 Å whose 1s level the defect moves most, up or down. In, Ga and Zn count as bonded to O within 2.65, 2.35 and 2.5 Å, and to H within 2.45, 2.2 and 2.25, and H to O within 1.3. An initial-state shift can have the wrong sign beside a defect: in our first 450 or so defects, r²SCAN's hole added 0.4 to 1.0 eV at a hydroxyl, and took 0.3 to 1.0 eV from a metal with trapped electrons, 0.2 ± 0.1 from a hydride's metal and 0.1 ± 0.2 from an O beside a vacancy. Beside a charged defect that was alone, with no free carriers, the shifts would be roughly 0.2 eV higher for each positive charge and lower for each negative one, which can be 100% of them, and that isn't added. The few drawn atoms leave the zero of the shifts with a hole unsure by about 0.04 eV, or 8% of a shift of 0.5 eV. In five defects' cells, a cutoff of 600 eV or four k-points moved r²SCAN's shifts by at most 0.01 eV, or 2% of their mean size. Between gases, such shifts were within about 5% of those of PySCF with all electrons, though each metal had only two or three gases. No larger cell was tried, and no second code has repeated a film. Against hydroxyls' measured O 1s shifts in eight crystalline hydroxides and oxyhydroxides, r²SCAN's were 14% (0.16 eV) off on average, mostly too small, which passes our bar of 25%. LAK's and HSE06's were 12% off. In amorphous InGaZnO₄, ZnGa₂O₄ and ZnAl₂O₄, seven separations of O 1s from a metal's line, less the same in that metal's own oxide, were 92% (0.23 eV) off in r²SCAN, which misses that bar, though the sources themselves scatter by 0.1 to 0.3 eV. The shifts of metal–metal bonds in GaSe and InSe had the right sign and were 33% too small, but are too few for a test. No shift at a vacancy or a hydride was checked."], "members": [{"member": "cell 1, site 110", "r²SCAN": 0.0}, {"note": "Its form leaves a lasting rearrangement of the film.", "r²SCAN": 1.0}, {"member": "cell 2, site 117", "r²SCAN": 0.0}, {"member": "cell 3, site 140", "note": "Its form leaves a lasting rearrangement of the film.", "r²SCAN": -4.0}, {"member": "cell 4, site 124", "note": "Its form leaves a lasting rearrangement of the film.", "r²SCAN": 2.0}, {"member": "cell 5, site 151", "r²SCAN": 1.0}, {"member": "cell 6, site 159", "r²SCAN": -1.0}, {"member": "cell 7, site 142", "note": "Its form leaves a lasting rearrangement of the film.", "r²SCAN": 0.0}, {"member": "cell 8, site 75", "r²SCAN": 0.0}]}, {"quantity": "the change from the perfect film in the mean initial-state shift of the O other than a hydroxyl's within 4 Å of the defect at charge +2, in eV", "methods_and_checks": ["Plane-wave PAW DFT in VASP 6.6.1, with the potentials In_d, Ga_d_GW, Zn, O and H, at 450 eV, in a periodic amorphous cell of about 72 metal atoms, made self-consistent at the one k-point (¼, ¼, ¼). Each run begins with a rough one in PBEsol, which in a charged cell gives a BRMIX warning, as it starts from neutral atoms. Every run is a single point at a structure that r²SCAN relaxed in our DFT code, in a cell that a learned potential had quenched. A defect's structure is a minimum from a search about one site. It needn't be the lowest there, nor its charge the stable one. The cell has one defect for about 100 O, and a uniform background cancels any charge. Its O are matched to the perfect film's by the least movement, which also names any vacant site, and a distance from the defect is from the nearest of that site and its H. r²SCAN and LAK are meta-GGAs, and HSE06 is a screened hybrid. A shift is a core electron's binding energy, as XPS sees it, less its element's mean in the perfect cell. An initial-state shift has no hole, and is that of the depth of r²SCAN's 1s level, for the metals too. A shift with the hole comes from the cost in total energy of taking an electron from one atom's O 1s, In 3d, Ga 2p or Zn 2p shell and out of the cell, while the valence electrons relax, without spin, and the atoms and the other core electrons are held. That cost less the 1s level's depth is set against its mean over eight O, or two atoms of that metal, drawn at random from the perfect cell, and the difference is added to the initial-state shift. A defect's cell is aligned with the perfect one on the levels of the half of the atoms that lie furthest from the defect. The atoms described are any hydroxyl's O, the nearest metal to any H on metal and, where electrons are trapped, the nearby metal or pair of metals whose spheres gain most s electrons in r²SCAN. Beside an H, those must also match the metals that hold the electrons in our DFT code. If that leaves no O or no metal, the most changed one is added, which is that within 4 Å whose 1s level the defect moves most, up or down. In, Ga and Zn count as bonded to O within 2.65, 2.35 and 2.5 Å, and to H within 2.45, 2.2 and 2.25, and H to O within 1.3. An initial-state shift can have the wrong sign beside a defect: in our first 450 or so defects, r²SCAN's hole added 0.4 to 1.0 eV at a hydroxyl, and took 0.3 to 1.0 eV from a metal with trapped electrons, 0.2 ± 0.1 from a hydride's metal and 0.1 ± 0.2 from an O beside a vacancy. Beside a charged defect that was alone, with no free carriers, the shifts would be roughly 0.2 eV higher for each positive charge and lower for each negative one, which can be 100% of them, and that isn't added. The few drawn atoms leave the zero of the shifts with a hole unsure by about 0.04 eV, or 8% of a shift of 0.5 eV. In five defects' cells, a cutoff of 600 eV or four k-points moved r²SCAN's shifts by at most 0.01 eV, or 2% of their mean size. Between gases, such shifts were within about 5% of those of PySCF with all electrons, though each metal had only two or three gases. No larger cell was tried, and no second code has repeated a film. Against hydroxyls' measured O 1s shifts in eight crystalline hydroxides and oxyhydroxides, r²SCAN's were 14% (0.16 eV) off on average, mostly too small, which passes our bar of 25%. LAK's and HSE06's were 12% off. In amorphous InGaZnO₄, ZnGa₂O₄ and ZnAl₂O₄, seven separations of O 1s from a metal's line, less the same in that metal's own oxide, were 92% (0.23 eV) off in r²SCAN, which misses that bar, though the sources themselves scatter by 0.1 to 0.3 eV. The shifts of metal–metal bonds in GaSe and InSe had the right sign and were 33% too small, but are too few for a test. No shift at a vacancy or a hydride was checked."], "members": [{"member": "cell 1, site 110"}, {"member": "cell 2, site 117", "r²SCAN": 0.25}, {"member": "cell 3, site 140", "r²SCAN": 0.21}, {"member": "cell 4, site 124", "r²SCAN": 0.07}, {"member": "cell 5, site 151", "r²SCAN": 0.06}, {"member": "cell 6, site 159", "r²SCAN": 0.35}, {"member": "cell 7, site 142", "note": "Its form leaves a lasting rearrangement of the film.", "r²SCAN": 0.05}, {"member": "cell 8, site 75"}]}, {"quantity": "the change from the perfect film in the number of the cell's O other than a hydroxyl's with an initial-state shift of over +0.8 eV at charge +2", "methods_and_checks": ["Plane-wave PAW DFT in VASP 6.6.1, with the potentials In_d, Ga_d_GW, Zn, O and H, at 450 eV, in a periodic amorphous cell of about 72 metal atoms, made self-consistent at the one k-point (¼, ¼, ¼). Each run begins with a rough one in PBEsol, which in a charged cell gives a BRMIX warning, as it starts from neutral atoms. Every run is a single point at a structure that r²SCAN relaxed in our DFT code, in a cell that a learned potential had quenched. A defect's structure is a minimum from a search about one site. It needn't be the lowest there, nor its charge the stable one. The cell has one defect for about 100 O, and a uniform background cancels any charge. Its O are matched to the perfect film's by the least movement, which also names any vacant site, and a distance from the defect is from the nearest of that site and its H. r²SCAN and LAK are meta-GGAs, and HSE06 is a screened hybrid. A shift is a core electron's binding energy, as XPS sees it, less its element's mean in the perfect cell. An initial-state shift has no hole, and is that of the depth of r²SCAN's 1s level, for the metals too. A shift with the hole comes from the cost in total energy of taking an electron from one atom's O 1s, In 3d, Ga 2p or Zn 2p shell and out of the cell, while the valence electrons relax, without spin, and the atoms and the other core electrons are held. That cost less the 1s level's depth is set against its mean over eight O, or two atoms of that metal, drawn at random from the perfect cell, and the difference is added to the initial-state shift. A defect's cell is aligned with the perfect one on the levels of the half of the atoms that lie furthest from the defect. The atoms described are any hydroxyl's O, the nearest metal to any H on metal and, where electrons are trapped, the nearby metal or pair of metals whose spheres gain most s electrons in r²SCAN. Beside an H, those must also match the metals that hold the electrons in our DFT code. If that leaves no O or no metal, the most changed one is added, which is that within 4 Å whose 1s level the defect moves most, up or down. In, Ga and Zn count as bonded to O within 2.65, 2.35 and 2.5 Å, and to H within 2.45, 2.2 and 2.25, and H to O within 1.3. An initial-state shift can have the wrong sign beside a defect: in our first 450 or so defects, r²SCAN's hole added 0.4 to 1.0 eV at a hydroxyl, and took 0.3 to 1.0 eV from a metal with trapped electrons, 0.2 ± 0.1 from a hydride's metal and 0.1 ± 0.2 from an O beside a vacancy. Beside a charged defect that was alone, with no free carriers, the shifts would be roughly 0.2 eV higher for each positive charge and lower for each negative one, which can be 100% of them, and that isn't added. The few drawn atoms leave the zero of the shifts with a hole unsure by about 0.04 eV, or 8% of a shift of 0.5 eV. In five defects' cells, a cutoff of 600 eV or four k-points moved r²SCAN's shifts by at most 0.01 eV, or 2% of their mean size. Between gases, such shifts were within about 5% of those of PySCF with all electrons, though each metal had only two or three gases. No larger cell was tried, and no second code has repeated a film. Against hydroxyls' measured O 1s shifts in eight crystalline hydroxides and oxyhydroxides, r²SCAN's were 14% (0.16 eV) off on average, mostly too small, which passes our bar of 25%. LAK's and HSE06's were 12% off. In amorphous InGaZnO₄, ZnGa₂O₄ and ZnAl₂O₄, seven separations of O 1s from a metal's line, less the same in that metal's own oxide, were 92% (0.23 eV) off in r²SCAN, which misses that bar, though the sources themselves scatter by 0.1 to 0.3 eV. The shifts of metal–metal bonds in GaSe and InSe had the right sign and were 33% too small, but are too few for a test. No shift at a vacancy or a hydride was checked."], "members": [{"member": "cell 1, site 110", "r²SCAN": 1.0}, {"member": "cell 2, site 117", "r²SCAN": 5.0}, {"member": "cell 3, site 140", "r²SCAN": 2.0}, {"member": "cell 4, site 124", "r²SCAN": 1.0}, {"member": "cell 5, site 151", "r²SCAN": 2.0}, {"member": "cell 6, site 159", "r²SCAN": 0.0}, {"member": "cell 7, site 142", "note": "Its form leaves a lasting rearrangement of the film.", "r²SCAN": 1.0}, {"member": "cell 8, site 75", "r²SCAN": 0.0}]}, {"quantity": "the Ga 2p shift of the nearest metal to an H on metal at charge 0, with the hole, in eV", "methods_and_checks": ["Plane-wave PAW DFT in VASP 6.6.1, with the potentials In_d, Ga_d_GW, Zn, O and H, at 450 eV, in a periodic amorphous cell of about 72 metal atoms, made self-consistent at the one k-point (¼, ¼, ¼). Each run begins with a rough one in PBEsol, which in a charged cell gives a BRMIX warning, as it starts from neutral atoms. Every run is a single point at a structure that r²SCAN relaxed in our DFT code, in a cell that a learned potential had quenched. A defect's structure is a minimum from a search about one site. It needn't be the lowest there, nor its charge the stable one. The cell has one defect for about 100 O, and a uniform background cancels any charge. Its O are matched to the perfect film's by the least movement, which also names any vacant site, and a distance from the defect is from the nearest of that site and its H. r²SCAN and LAK are meta-GGAs, and HSE06 is a screened hybrid. A shift is a core electron's binding energy, as XPS sees it, less its element's mean in the perfect cell. An initial-state shift has no hole, and is that of the depth of r²SCAN's 1s level, for the metals too. A shift with the hole comes from the cost in total energy of taking an electron from one atom's O 1s, In 3d, Ga 2p or Zn 2p shell and out of the cell, while the valence electrons relax, without spin, and the atoms and the other core electrons are held. That cost less the 1s level's depth is set against its mean over eight O, or two atoms of that metal, drawn at random from the perfect cell, and the difference is added to the initial-state shift. A defect's cell is aligned with the perfect one on the levels of the half of the atoms that lie furthest from the defect. The atoms described are any hydroxyl's O, the nearest metal to any H on metal and, where electrons are trapped, the nearby metal or pair of metals whose spheres gain most s electrons in r²SCAN. Beside an H, those must also match the metals that hold the electrons in our DFT code. If that leaves no O or no metal, the most changed one is added, which is that within 4 Å whose 1s level the defect moves most, up or down. In, Ga and Zn count as bonded to O within 2.65, 2.35 and 2.5 Å, and to H within 2.45, 2.2 and 2.25, and H to O within 1.3. An initial-state shift can have the wrong sign beside a defect: in our first 450 or so defects, r²SCAN's hole added 0.4 to 1.0 eV at a hydroxyl, and took 0.3 to 1.0 eV from a metal with trapped electrons, 0.2 ± 0.1 from a hydride's metal and 0.1 ± 0.2 from an O beside a vacancy. Beside a charged defect that was alone, with no free carriers, the shifts would be roughly 0.2 eV higher for each positive charge and lower for each negative one, which can be 100% of them, and that isn't added. The few drawn atoms leave the zero of the shifts with a hole unsure by about 0.04 eV, or 8% of a shift of 0.5 eV. In five defects' cells, a cutoff of 600 eV or four k-points moved r²SCAN's shifts by at most 0.01 eV, or 2% of their mean size. Between gases, such shifts were within about 5% of those of PySCF with all electrons, though each metal had only two or three gases. No larger cell was tried, and no second code has repeated a film. Against hydroxyls' measured O 1s shifts in eight crystalline hydroxides and oxyhydroxides, r²SCAN's were 14% (0.16 eV) off on average, mostly too small, which passes our bar of 25%. LAK's and HSE06's were 12% off. In amorphous InGaZnO₄, ZnGa₂O₄ and ZnAl₂O₄, seven separations of O 1s from a metal's line, less the same in that metal's own oxide, were 92% (0.23 eV) off in r²SCAN, which misses that bar, though the sources themselves scatter by 0.1 to 0.3 eV. The shifts of metal–metal bonds in GaSe and InSe had the right sign and were 33% too small, but are too few for a test. No shift at a vacancy or a hydride was checked."], "members": [{"r²SCAN": 0.01, "LAK": 0.04, "HSE06": -0.03}, {"note": "Its form leaves a lasting rearrangement of the film.", "r²SCAN": 0.27, "LAK": 0.3, "HSE06": 0.26}, {"member": "cell 3, site 140, Ga 34 (3 O and 1 H)", "note": "Its form leaves a lasting rearrangement of the film.", "r²SCAN": 0.23, "LAK": 0.22, "HSE06": 0.24}, {"member": "cell 5, site 151, Ga 25 (3 O and 1 H)", "r²SCAN": 0.26, "LAK": 0.28, "HSE06": 0.24}, {"member": "cell 5, site 151, Ga 42 (4 O and 1 H)", "r²SCAN": 0.28, "LAK": 0.35, "HSE06": 0.28}, {"member": "cell 6, site 159, Ga 43 (3 O and 1 H)", "r²SCAN": -0.09, "LAK": -0.06, "HSE06": -0.1}, {"member": "cell 6, site 159, Ga 46 (3 O and 1 H)", "r²SCAN": 0.2, "LAK": 0.22, "HSE06": 0.21}, {"member": "cell 7, site 142, Ga 41 (3 O and 1 H)", "note": "Its form leaves a lasting rearrangement of the film.", "r²SCAN": -0.06, "LAK": -0.08, "HSE06": -0.07}, {"member": "cell 8, site 75, Ga 25 (3 O and 1 H)"}]}, {"quantity": "the Ga 2p shift of the nearest metal to an H on metal at charge +2, with the hole, in eV", "methods_and_checks": ["Plane-wave PAW DFT in VASP 6.6.1, with the potentials In_d, Ga_d_GW, Zn, O and H, at 450 eV, in a periodic amorphous cell of about 72 metal atoms, made self-consistent at the one k-point (¼, ¼, ¼). Each run begins with a rough one in PBEsol, which in a charged cell gives a BRMIX warning, as it starts from neutral atoms. Every run is a single point at a structure that r²SCAN relaxed in our DFT code, in a cell that a learned potential had quenched. A defect's structure is a minimum from a search about one site. It needn't be the lowest there, nor its charge the stable one. The cell has one defect for about 100 O, and a uniform background cancels any charge. Its O are matched to the perfect film's by the least movement, which also names any vacant site, and a distance from the defect is from the nearest of that site and its H. r²SCAN and LAK are meta-GGAs, and HSE06 is a screened hybrid. A shift is a core electron's binding energy, as XPS sees it, less its element's mean in the perfect cell. An initial-state shift has no hole, and is that of the depth of r²SCAN's 1s level, for the metals too. A shift with the hole comes from the cost in total energy of taking an electron from one atom's O 1s, In 3d, Ga 2p or Zn 2p shell and out of the cell, while the valence electrons relax, without spin, and the atoms and the other core electrons are held. That cost less the 1s level's depth is set against its mean over eight O, or two atoms of that metal, drawn at random from the perfect cell, and the difference is added to the initial-state shift. A defect's cell is aligned with the perfect one on the levels of the half of the atoms that lie furthest from the defect. The atoms described are any hydroxyl's O, the nearest metal to any H on metal and, where electrons are trapped, the nearby metal or pair of metals whose spheres gain most s electrons in r²SCAN. Beside an H, those must also match the metals that hold the electrons in our DFT code. If that leaves no O or no metal, the most changed one is added, which is that within 4 Å whose 1s level the defect moves most, up or down. In, Ga and Zn count as bonded to O within 2.65, 2.35 and 2.5 Å, and to H within 2.45, 2.2 and 2.25, and H to O within 1.3. An initial-state shift can have the wrong sign beside a defect: in our first 450 or so defects, r²SCAN's hole added 0.4 to 1.0 eV at a hydroxyl, and took 0.3 to 1.0 eV from a metal with trapped electrons, 0.2 ± 0.1 from a hydride's metal and 0.1 ± 0.2 from an O beside a vacancy. Beside a charged defect that was alone, with no free carriers, the shifts would be roughly 0.2 eV higher for each positive charge and lower for each negative one, which can be 100% of them, and that isn't added. The few drawn atoms leave the zero of the shifts with a hole unsure by about 0.04 eV, or 8% of a shift of 0.5 eV. In five defects' cells, a cutoff of 600 eV or four k-points moved r²SCAN's shifts by at most 0.01 eV, or 2% of their mean size. Between gases, such shifts were within about 5% of those of PySCF with all electrons, though each metal had only two or three gases. No larger cell was tried, and no second code has repeated a film. Against hydroxyls' measured O 1s shifts in eight crystalline hydroxides and oxyhydroxides, r²SCAN's were 14% (0.16 eV) off on average, mostly too small, which passes our bar of 25%. LAK's and HSE06's were 12% off. In amorphous InGaZnO₄, ZnGa₂O₄ and ZnAl₂O₄, seven separations of O 1s from a metal's line, less the same in that metal's own oxide, were 92% (0.23 eV) off in r²SCAN, which misses that bar, though the sources themselves scatter by 0.1 to 0.3 eV. The shifts of metal–metal bonds in GaSe and InSe had the right sign and were 33% too small, but are too few for a test. No shift at a vacancy or a hydride was checked."], "members": [{"r²SCAN": 0.34, "LAK": 0.35, "HSE06": 0.32}, {"member": "cell 3, site 140, Ga 34 (3 O and 1 H)", "r²SCAN": 0.34, "LAK": 0.33, "HSE06": 0.34}, {"member": "cell 5, site 151, Ga 42 (4 O and 1 H)", "r²SCAN": 0.41, "LAK": 0.48, "HSE06": 0.42}, {"member": "cell 6, site 159, Ga 46 (3 O and 1 H)", "r²SCAN": 0.44, "LAK": 0.46, "HSE06": 0.46}, {"member": "cell 7, site 142, Ga 41 (3 O and 1 H)", "note": "Its form leaves a lasting rearrangement of the film.", "r²SCAN": 0.25, "LAK": 0.22, "HSE06": 0.27}, {"member": "cell 8, site 75, Ga 25 (3 O and 1 H)", "LAK": 0.15}]}, {"quantity": "the O 1s shift of the most changed O within 4 Å at charge 0, with the hole, in eV", "methods_and_checks": ["Plane-wave PAW DFT in VASP 6.6.1, with the potentials In_d, Ga_d_GW, Zn, O and H, at 450 eV, in a periodic amorphous cell of about 72 metal atoms, made self-consistent at the one k-point (¼, ¼, ¼). Each run begins with a rough one in PBEsol, which in a charged cell gives a BRMIX warning, as it starts from neutral atoms. Every run is a single point at a structure that r²SCAN relaxed in our DFT code, in a cell that a learned potential had quenched. A defect's structure is a minimum from a search about one site. It needn't be the lowest there, nor its charge the stable one. The cell has one defect for about 100 O, and a uniform background cancels any charge. Its O are matched to the perfect film's by the least movement, which also names any vacant site, and a distance from the defect is from the nearest of that site and its H. r²SCAN and LAK are meta-GGAs, and HSE06 is a screened hybrid. A shift is a core electron's binding energy, as XPS sees it, less its element's mean in the perfect cell. An initial-state shift has no hole, and is that of the depth of r²SCAN's 1s level, for the metals too. A shift with the hole comes from the cost in total energy of taking an electron from one atom's O 1s, In 3d, Ga 2p or Zn 2p shell and out of the cell, while the valence electrons relax, without spin, and the atoms and the other core electrons are held. That cost less the 1s level's depth is set against its mean over eight O, or two atoms of that metal, drawn at random from the perfect cell, and the difference is added to the initial-state shift. A defect's cell is aligned with the perfect one on the levels of the half of the atoms that lie furthest from the defect. The atoms described are any hydroxyl's O, the nearest metal to any H on metal and, where electrons are trapped, the nearby metal or pair of metals whose spheres gain most s electrons in r²SCAN. Beside an H, those must also match the metals that hold the electrons in our DFT code. If that leaves no O or no metal, the most changed one is added, which is that within 4 Å whose 1s level the defect moves most, up or down. In, Ga and Zn count as bonded to O within 2.65, 2.35 and 2.5 Å, and to H within 2.45, 2.2 and 2.25, and H to O within 1.3. An initial-state shift can have the wrong sign beside a defect: in our first 450 or so defects, r²SCAN's hole added 0.4 to 1.0 eV at a hydroxyl, and took 0.3 to 1.0 eV from a metal with trapped electrons, 0.2 ± 0.1 from a hydride's metal and 0.1 ± 0.2 from an O beside a vacancy. Beside a charged defect that was alone, with no free carriers, the shifts would be roughly 0.2 eV higher for each positive charge and lower for each negative one, which can be 100% of them, and that isn't added. The few drawn atoms leave the zero of the shifts with a hole unsure by about 0.04 eV, or 8% of a shift of 0.5 eV. In five defects' cells, a cutoff of 600 eV or four k-points moved r²SCAN's shifts by at most 0.01 eV, or 2% of their mean size. Between gases, such shifts were within about 5% of those of PySCF with all electrons, though each metal had only two or three gases. No larger cell was tried, and no second code has repeated a film. Against hydroxyls' measured O 1s shifts in eight crystalline hydroxides and oxyhydroxides, r²SCAN's were 14% (0.16 eV) off on average, mostly too small, which passes our bar of 25%. LAK's and HSE06's were 12% off. In amorphous InGaZnO₄, ZnGa₂O₄ and ZnAl₂O₄, seven separations of O 1s from a metal's line, less the same in that metal's own oxide, were 92% (0.23 eV) off in r²SCAN, which misses that bar, though the sources themselves scatter by 0.1 to 0.3 eV. The shifts of metal–metal bonds in GaSe and InSe had the right sign and were 33% too small, but are too few for a test. No shift at a vacancy or a hydride was checked."], "members": [{"note": "Its form leaves a lasting rearrangement of the film.", "r²SCAN": 0.32, "LAK": 0.32, "HSE06": 0.38}, {"member": "cell 2, site 117, O 134 (Ga2Zn2)", "r²SCAN": 0.45, "LAK": 0.44, "HSE06": 0.44}, {"member": "cell 3, site 140, O 159 (GaZn2)", "note": "Its form leaves a lasting rearrangement of the film.", "r²SCAN": 0.25, "LAK": 0.23, "HSE06": 0.23}, {"member": "cell 4, site 124, O 126 (InGa2Zn)", "note": "Its form leaves a lasting rearrangement of the film.", "r²SCAN": 0.82, "LAK": 0.85, "HSE06": 0.85}, {"member": "cell 5, site 151, O 111 (In2Ga2)", "r²SCAN": 0.09, "LAK": 0.1, "HSE06": 0.13}, {"member": "cell 6, site 159, O 115 (In3Ga)", "r²SCAN": 0.36, "LAK": 0.38, "HSE06": 0.39}, {"note": "Its form leaves a lasting rearrangement of the film.", "r²SCAN": -0.9, "LAK": -0.9, "HSE06": -0.93}, {"member": "cell 8, site 75, O 108 (GaZn2)", "r²SCAN": -0.32, "LAK": -0.33, "HSE06": -0.35}]}, {"quantity": "the O 1s shift of a hydroxyl's O at charge +2, with the hole, in eV", "methods_and_checks": ["Plane-wave PAW DFT in VASP 6.6.1, with the potentials In_d, Ga_d_GW, Zn, O and H, at 450 eV, in a periodic amorphous cell of about 72 metal atoms, made self-consistent at the one k-point (¼, ¼, ¼). Each run begins with a rough one in PBEsol, which in a charged cell gives a BRMIX warning, as it starts from neutral atoms. Every run is a single point at a structure that r²SCAN relaxed in our DFT code, in a cell that a learned potential had quenched. A defect's structure is a minimum from a search about one site. It needn't be the lowest there, nor its charge the stable one. The cell has one defect for about 100 O, and a uniform background cancels any charge. Its O are matched to the perfect film's by the least movement, which also names any vacant site, and a distance from the defect is from the nearest of that site and its H. r²SCAN and LAK are meta-GGAs, and HSE06 is a screened hybrid. A shift is a core electron's binding energy, as XPS sees it, less its element's mean in the perfect cell. An initial-state shift has no hole, and is that of the depth of r²SCAN's 1s level, for the metals too. A shift with the hole comes from the cost in total energy of taking an electron from one atom's O 1s, In 3d, Ga 2p or Zn 2p shell and out of the cell, while the valence electrons relax, without spin, and the atoms and the other core electrons are held. That cost less the 1s level's depth is set against its mean over eight O, or two atoms of that metal, drawn at random from the perfect cell, and the difference is added to the initial-state shift. A defect's cell is aligned with the perfect one on the levels of the half of the atoms that lie furthest from the defect. The atoms described are any hydroxyl's O, the nearest metal to any H on metal and, where electrons are trapped, the nearby metal or pair of metals whose spheres gain most s electrons in r²SCAN. Beside an H, those must also match the metals that hold the electrons in our DFT code. If that leaves no O or no metal, the most changed one is added, which is that within 4 Å whose 1s level the defect moves most, up or down. In, Ga and Zn count as bonded to O within 2.65, 2.35 and 2.5 Å, and to H within 2.45, 2.2 and 2.25, and H to O within 1.3. An initial-state shift can have the wrong sign beside a defect: in our first 450 or so defects, r²SCAN's hole added 0.4 to 1.0 eV at a hydroxyl, and took 0.3 to 1.0 eV from a metal with trapped electrons, 0.2 ± 0.1 from a hydride's metal and 0.1 ± 0.2 from an O beside a vacancy. Beside a charged defect that was alone, with no free carriers, the shifts would be roughly 0.2 eV higher for each positive charge and lower for each negative one, which can be 100% of them, and that isn't added. The few drawn atoms leave the zero of the shifts with a hole unsure by about 0.04 eV, or 8% of a shift of 0.5 eV. In five defects' cells, a cutoff of 600 eV or four k-points moved r²SCAN's shifts by at most 0.01 eV, or 2% of their mean size. Between gases, such shifts were within about 5% of those of PySCF with all electrons, though each metal had only two or three gases. No larger cell was tried, and no second code has repeated a film. Against hydroxyls' measured O 1s shifts in eight crystalline hydroxides and oxyhydroxides, r²SCAN's were 14% (0.16 eV) off on average, mostly too small, which passes our bar of 25%. LAK's and HSE06's were 12% off. In amorphous InGaZnO₄, ZnGa₂O₄ and ZnAl₂O₄, seven separations of O 1s from a metal's line, less the same in that metal's own oxide, were 92% (0.23 eV) off in r²SCAN, which misses that bar, though the sources themselves scatter by 0.1 to 0.3 eV. The shifts of metal–metal bonds in GaSe and InSe had the right sign and were 33% too small, but are too few for a test. No shift at a vacancy or a hydride was checked."], "members": [{"r²SCAN": 1.88, "LAK": 2.02, "HSE06": 1.93}, {"r²SCAN": 1.47, "LAK": 1.61, "HSE06": 1.5}, {"member": "cell 3, site 140, O 132 (InZn2)", "r²SCAN": 1.98, "LAK": 2.08, "HSE06": 1.99}, {"member": "cell 4, site 124, O 90 (InGa)", "r²SCAN": 1.09, "LAK": 1.22, "HSE06": 1.12}, {"member": "cell 5, site 151, O 163 (In3)", "r²SCAN": 0.97, "LAK": 1.11, "HSE06": 1.01}, {"member": "cell 6, site 159, O 119 (In2)", "r²SCAN": 1.65, "LAK": 1.82, "HSE06": 1.68}, {"member": "cell 7, site 142, O 103 (In2)", "note": "Its form leaves a lasting rearrangement of the film.", "r²SCAN": 0.87, "LAK": 1.01, "HSE06": 0.86}, {"member": "cell 8, site 75, O 137 (GaZn)", "r²SCAN": 2.33, "LAK": 2.45, "HSE06": 2.37}], "agreement": {"margin": 0.05, "all methods": {"on_each_member's_sign": {"agree": 8, "disagree": 0}, "on_each_pair's_order": {"agree": 28, "disagree": 0}}, "LAK against r²SCAN": {"on_each_member's_sign": {"agree": 8, "disagree": 0}, "on_each_pair's_order": {"agree": 28, "disagree": 0}, "mean_difference": 0.135, "mean_absolute_difference_as_percent_of_the_mean_size": 8.8, "mean_absolute_difference_in_changes_between_members_as_percent_of_their_mean_size": 3.5}, "HSE06 against r²SCAN": {"on_each_member's_sign": {"agree": 8, "disagree": 0}, "on_each_pair's_order": {"agree": 28, "disagree": 0}, "mean_difference": 0.0275, "mean_absolute_difference_as_percent_of_the_mean_size": 2.0, "mean_absolute_difference_in_changes_between_members_as_percent_of_their_mean_size": 3.4}}}, {"quantity": "the Zn 2p shift of the nearest metal to an H on metal at charge 0, with the hole, in eV", "methods_and_checks": ["Plane-wave PAW DFT in VASP 6.6.1, with the potentials In_d, Ga_d_GW, Zn, O and H, at 450 eV, in a periodic amorphous cell of about 72 metal atoms, made self-consistent at the one k-point (¼, ¼, ¼). Each run begins with a rough one in PBEsol, which in a charged cell gives a BRMIX warning, as it starts from neutral atoms. Every run is a single point at a structure that r²SCAN relaxed in our DFT code, in a cell that a learned potential had quenched. A defect's structure is a minimum from a search about one site. It needn't be the lowest there, nor its charge the stable one. The cell has one defect for about 100 O, and a uniform background cancels any charge. Its O are matched to the perfect film's by the least movement, which also names any vacant site, and a distance from the defect is from the nearest of that site and its H. r²SCAN and LAK are meta-GGAs, and HSE06 is a screened hybrid. A shift is a core electron's binding energy, as XPS sees it, less its element's mean in the perfect cell. An initial-state shift has no hole, and is that of the depth of r²SCAN's 1s level, for the metals too. A shift with the hole comes from the cost in total energy of taking an electron from one atom's O 1s, In 3d, Ga 2p or Zn 2p shell and out of the cell, while the valence electrons relax, without spin, and the atoms and the other core electrons are held. That cost less the 1s level's depth is set against its mean over eight O, or two atoms of that metal, drawn at random from the perfect cell, and the difference is added to the initial-state shift. A defect's cell is aligned with the perfect one on the levels of the half of the atoms that lie furthest from the defect. The atoms described are any hydroxyl's O, the nearest metal to any H on metal and, where electrons are trapped, the nearby metal or pair of metals whose spheres gain most s electrons in r²SCAN. Beside an H, those must also match the metals that hold the electrons in our DFT code. If that leaves no O or no metal, the most changed one is added, which is that within 4 Å whose 1s level the defect moves most, up or down. In, Ga and Zn count as bonded to O within 2.65, 2.35 and 2.5 Å, and to H within 2.45, 2.2 and 2.25, and H to O within 1.3. An initial-state shift can have the wrong sign beside a defect: in our first 450 or so defects, r²SCAN's hole added 0.4 to 1.0 eV at a hydroxyl, and took 0.3 to 1.0 eV from a metal with trapped electrons, 0.2 ± 0.1 from a hydride's metal and 0.1 ± 0.2 from an O beside a vacancy. Beside a charged defect that was alone, with no free carriers, the shifts would be roughly 0.2 eV higher for each positive charge and lower for each negative one, which can be 100% of them, and that isn't added. The few drawn atoms leave the zero of the shifts with a hole unsure by about 0.04 eV, or 8% of a shift of 0.5 eV. In five defects' cells, a cutoff of 600 eV or four k-points moved r²SCAN's shifts by at most 0.01 eV, or 2% of their mean size. Between gases, such shifts were within about 5% of those of PySCF with all electrons, though each metal had only two or three gases. No larger cell was tried, and no second code has repeated a film. Against hydroxyls' measured O 1s shifts in eight crystalline hydroxides and oxyhydroxides, r²SCAN's were 14% (0.16 eV) off on average, mostly too small, which passes our bar of 25%. LAK's and HSE06's were 12% off. In amorphous InGaZnO₄, ZnGa₂O₄ and ZnAl₂O₄, seven separations of O 1s from a metal's line, less the same in that metal's own oxide, were 92% (0.23 eV) off in r²SCAN, which misses that bar, though the sources themselves scatter by 0.1 to 0.3 eV. The shifts of metal–metal bonds in GaSe and InSe had the right sign and were 33% too small, but are too few for a test. No shift at a vacancy or a hydride was checked."], "members": [{"HSE06": 0.09}, {"note": "Its form leaves a lasting rearrangement of the film.", "r²SCAN": -0.08, "LAK": -0.09, "HSE06": -0.11}, {"member": "cell 2, site 117, Zn 54 (3 O and 1 H)", "r²SCAN": -0.04, "LAK": -0.12, "HSE06": -0.06}, {"member": "cell 3, site 140, Zn 70 (2 O and 2 H)", "note": "Its form leaves a lasting rearrangement of the film.", "r²SCAN": 0.67, "LAK": 0.63, "HSE06": 0.65}, {"member": "cell 4, site 124, Zn 52 (3 O and 1 H)", "note": "Its form leaves a lasting rearrangement of the film.", "r²SCAN": -0.12, "HSE06": -0.12}, {"member": "cell 7, site 142, Zn 58 (3 O and 1 H)", "note": "Its form leaves a lasting rearrangement of the film.", "r²SCAN": -0.29, "LAK": -0.27, "HSE06": -0.38}]}, {"quantity": "the In 3d shift of the nearest metal to an H on metal at charge 0, with the hole, in eV", "methods_and_checks": ["Plane-wave PAW DFT in VASP 6.6.1, with the potentials In_d, Ga_d_GW, Zn, O and H, at 450 eV, in a periodic amorphous cell of about 72 metal atoms, made self-consistent at the one k-point (¼, ¼, ¼). Each run begins with a rough one in PBEsol, which in a charged cell gives a BRMIX warning, as it starts from neutral atoms. Every run is a single point at a structure that r²SCAN relaxed in our DFT code, in a cell that a learned potential had quenched. A defect's structure is a minimum from a search about one site. It needn't be the lowest there, nor its charge the stable one. The cell has one defect for about 100 O, and a uniform background cancels any charge. Its O are matched to the perfect film's by the least movement, which also names any vacant site, and a distance from the defect is from the nearest of that site and its H. r²SCAN and LAK are meta-GGAs, and HSE06 is a screened hybrid. A shift is a core electron's binding energy, as XPS sees it, less its element's mean in the perfect cell. An initial-state shift has no hole, and is that of the depth of r²SCAN's 1s level, for the metals too. A shift with the hole comes from the cost in total energy of taking an electron from one atom's O 1s, In 3d, Ga 2p or Zn 2p shell and out of the cell, while the valence electrons relax, without spin, and the atoms and the other core electrons are held. That cost less the 1s level's depth is set against its mean over eight O, or two atoms of that metal, drawn at random from the perfect cell, and the difference is added to the initial-state shift. A defect's cell is aligned with the perfect one on the levels of the half of the atoms that lie furthest from the defect. The atoms described are any hydroxyl's O, the nearest metal to any H on metal and, where electrons are trapped, the nearby metal or pair of metals whose spheres gain most s electrons in r²SCAN. Beside an H, those must also match the metals that hold the electrons in our DFT code. If that leaves no O or no metal, the most changed one is added, which is that within 4 Å whose 1s level the defect moves most, up or down. In, Ga and Zn count as bonded to O within 2.65, 2.35 and 2.5 Å, and to H within 2.45, 2.2 and 2.25, and H to O within 1.3. An initial-state shift can have the wrong sign beside a defect: in our first 450 or so defects, r²SCAN's hole added 0.4 to 1.0 eV at a hydroxyl, and took 0.3 to 1.0 eV from a metal with trapped electrons, 0.2 ± 0.1 from a hydride's metal and 0.1 ± 0.2 from an O beside a vacancy. Beside a charged defect that was alone, with no free carriers, the shifts would be roughly 0.2 eV higher for each positive charge and lower for each negative one, which can be 100% of them, and that isn't added. The few drawn atoms leave the zero of the shifts with a hole unsure by about 0.04 eV, or 8% of a shift of 0.5 eV. In five defects' cells, a cutoff of 600 eV or four k-points moved r²SCAN's shifts by at most 0.01 eV, or 2% of their mean size. Between gases, such shifts were within about 5% of those of PySCF with all electrons, though each metal had only two or three gases. No larger cell was tried, and no second code has repeated a film. Against hydroxyls' measured O 1s shifts in eight crystalline hydroxides and oxyhydroxides, r²SCAN's were 14% (0.16 eV) off on average, mostly too small, which passes our bar of 25%. LAK's and HSE06's were 12% off. In amorphous InGaZnO₄, ZnGa₂O₄ and ZnAl₂O₄, seven separations of O 1s from a metal's line, less the same in that metal's own oxide, were 92% (0.23 eV) off in r²SCAN, which misses that bar, though the sources themselves scatter by 0.1 to 0.3 eV. The shifts of metal–metal bonds in GaSe and InSe had the right sign and were 33% too small, but are too few for a test. No shift at a vacancy or a hydride was checked."], "members": [{"member": "cell 2, site 117, In 7 (4 O and 1 H)", "r²SCAN": -0.01, "LAK": -0.03, "HSE06": -0.04}, {"member": "cell 4, site 124, In 1 (5 O and 1 H)", "note": "Its form leaves a lasting rearrangement of the film.", "r²SCAN": 0.52, "LAK": 0.57, "HSE06": 0.57}, {"member": "cell 8, site 75, In 17 (5 O and 1 H)", "r²SCAN": -0.06, "LAK": -0.02, "HSE06": -0.1}], "agreement": {"margin": 0.05, "all methods": {"on_each_member's_sign": {"agree": 1, "disagree": 0, "too_close_to_tell": 2}, "on_each_pair's_order": {"agree": 2, "disagree": 0, "too_close_to_tell": 1}}, "LAK against r²SCAN": {"on_each_member's_sign": {"agree": 1, "disagree": 0, "too_close_to_tell": 2}, "on_each_pair's_order": {"agree": 2, "disagree": 0, "too_close_to_tell": 1}, "mean_difference": 0.0233, "mean_absolute_difference_as_percent_of_the_mean_size": 18.6, "mean_absolute_difference_in_changes_between_members_as_percent_of_their_mean_size": 12.1}, "HSE06 against r²SCAN": {"on_each_member's_sign": {"agree": 2, "disagree": 0, "too_close_to_tell": 1}, "on_each_pair's_order": {"agree": 2, "disagree": 0, "too_close_to_tell": 1}, "mean_difference": -0.00667, "mean_absolute_difference_as_percent_of_the_mean_size": 20.3, "mean_absolute_difference_in_changes_between_members_as_percent_of_their_mean_size": 15.5}}}]}